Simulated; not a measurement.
{"formula": "V(SH)S", "space_group": "P2_1/m", "property": "Bader charges", "method": {"name": "r²SCAN+rVV10, with Bader's analysis of the density", "program": "our DFT code", "known_error": "In our tests on over 100 crystals, our DFT code's and VASP's mean charges of an element differed by 0.01 e in the median, and by about 0.3 e at most, in perchlorates, where our DFT code's match a calculation with all the electrons."}, "notes": ["Sites are numbered by element in the order of the structure's list, and are given only where an element's atoms differ by 0.05 e or more.", "A Bader charge is not an oxidation state: in a salt it's usually smaller, and in an alloy it also counts how the atoms share the space.", "Our own script averages the atoms' charges, and gives any maximum of the density on a bond between two like atoms of a non-metal or metalloid to those atoms.", "The remaining notes are on the crystal's structure and ground state.", "Without a U, the gap in r²SCAN+rVV10 of a compound with moments on an open d shell can be several times too narrow.", "r²SCAN+rVV10 can choose the wrong magnetic order, or give one to a crystal that really has none."], "values": {"mean_charges_e": {"V": 1.5, "H": 0.1, "S": -0.8}, "charges_of_unlike_sites_e": {"S1": -0.63, "S2": -0.97}, "mean_basin_volumes_Å3": {"V": 9.6, "H": 6.2, "S": 25.5}}, "structure": {"cell": {"a": 5.965, "b": 3.564, "c": 6.568, "beta": 106.8}, "sites": [["V", "2e", 0.2061, 0.25, 0.005], ["H", "2e", 0.7241, 0.25, 0.3976], ["S", "2e", 0.6429, 0.25, 0.1808], ["S", "2e", 0.8408, 0.25, 0.765]], "relaxed_in": "r²SCAN+rVV10", "starting_structure": "a calculated one from the Alexandria database"}, "ground_state": {"method": "r²SCAN+rVV10", "program": "our DFT code", "energy_above_hull_meV_per_atom": 19, "magnetic_order": "antiferromagnetic", "kind_of_order_is_decided_in_this_method": false}, "run_times": {"this_property": ["Our DFT code, r²SCAN+rVV10 single point with Bader charges (16 atoms, 160 k-points, spin-polarised): 13 s on 16 vCPUs (AMD EPYC)."]}}